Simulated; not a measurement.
{"formula": "Sr7Ge6", "space_group": "Pnma", "property": "magnetic ground state among collinear orders", "method": {"name": "r²SCAN", "program": "dft", "known_error": "On metals with no moment on V to Ni or in an f shell in our tests, it told rightly whether a magnet has a net moment or is an antiferromagnet in 4 of 7, gave moments to 7 of 18 that have no magnetic order, and made weak magnets' moments several times too large. Its competing phases and elements may have used any of our builds. Put on one zero, their energies agreed within 0.13 meV per atom in nine of ten, but about one magnetic run in fifty ended in another state."}, "notes": ["The moments are spins alone, and a site's is that within a sphere whose radius is about 0.4 of its atom's shortest bond.", "A label such as Sr1 counts that element's sites, in the structure's order."], "caution": "Some of these results are doubtful; see the notes after them.", "structure": {"cell": {"a": 7.814, "b": 23.645, "c": 8.552}, "sites": [["Sr", "4c", 0.1999, 0.25, 0.0238], ["Sr", "8d", 0.0312, 0.1618, 0.6791], ["Sr", "8d", 0.1293, 0.6421, 0.8159], ["Sr", "8d", 0.1636, 0.5174, 0.1797], ["Ge", "4c", 0.0989, 0.25, 0.3828], ["Ge", "4c", 0.3226, 0.25, 0.5961], ["Ge", "8d", 0.0054, 0.5519, 0.5365], ["Ge", "8d", 0.2011, 0.0964, 0.9722]], "relaxed_in": "r²SCAN", "starting_structure": "a calculated one from the Materials Project"}, "values": {"magnetic_order": "ferromagnetic", "kind_of_order_is_decided_in_this_method": false, "net_moment_μB_per_formula_unit": 0.64, "magnetisation_T": 0.019, "site_moments_μB": {"Sr1": 0.05, "Ge1": 0.07, "Ge2": 0.07}, "spin_polarisation_at_fermi_level_percent": -25, "list_of_orders": [{"order": "parallel spins", "energy_meV_per_magnetic_atom": 0}, {"order": "no moments", "energy_meV_per_magnetic_atom": 1.5}]}, "ground_state": {"method": "r²SCAN", "program": "dft", "energy_above_hull_meV_per_atom": 9}, "notes_on_the_results": {"notes": ["By their coarse meshes of k-points, the list's energies can be several meV off.", "The polarisation is averaged over about 0.1 eV, and is negative since it favours the minority spin.", "The magnetic order is undecided, since a rougher run with opposed spins, which are slight within the atomic spheres, ended near or below parallel spins and wasn't followed up. The values are for the lowest of the other states. DFT often gives a metal weak moments that the real one lacks, so this one's may not be real.", "No state is clearly lower than this one, of those found from eight collinear starts. The list's distances and energies, per magnetic atom, are from rougher runs with fewer k-points, on the structure relaxed from parallel spins. With the full k-points, and relaxed only where that promised a gain, the best other state lies 4.3 meV per magnetic atom higher. Most of the moment lies outside the spheres of the atoms that count as magnetic, so these energies aren't couplings between those atoms' spins. One rougher run, whose opposed spins are slight within the atomic spheres, ended 0.6 meV per magnetic atom below parallel spins, and isn't counted among the other states. So parallel spins may lead by less or not at all. The atoms that count as magnetic here are 1/7 of the Sr and 1/3 of the Ge."]}}